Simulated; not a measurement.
{"formula": "CsRb2GaAs2", "space_group": "Ibam", "property": "relaxed structure and formation energy", "method": {"name": "r²SCAN+rVV10", "program": "dft"}, "notes": ["A learned potential took the relaxation's first steps, and DFT finished it. No distortion of lower symmetry was looked for, except any that an order of spins or orbitals brings, so the crystal may be unstable against one.", "The hull is built from a list of measured and predicted phases of these elements, in the same method. Most of those were relaxed by a learned potential and then loosely by DFT, which in a few left the potential's cell as it was.", "Our list of phases has no other structure of this formula, so none was compared."], "caution": "Some of these results are doubtful; see the notes after them.", "structure": {"cell": {"a": 8.53, "b": 14.317, "c": 6.928}, "sites": [["Cs", "4a", 0, 0, 0.25], ["Rb", "8j", 0.1997, 0.3242, 0], ["Ga", "4b", 0.5, 0, 0.25], ["As", "8j", 0.1642, 0.5888, 0]], "relaxed_in": "r²SCAN+rVV10", "before_relaxation": {"source": "a calculated one from the Alexandria database", "space_group": "Ibam", "cell": {"a": 8.75, "b": 14.595, "c": 7.105}, "sites": [["Cs", "4a", 0, 0, 0.25], ["Rb", "8j", 0.186, 0.3208, 0], ["Ga", "4b", 0.5, 0, 0.25], ["As", "8j", 0.1659, 0.5857, 0]]}}, "values": {"formation_energy_eV_per_atom": -0.561, "energy_above_hull_meV_per_atom": 39, "cohesive_energy_eV_per_atom": 2.49, "band_gap_eV": 0.63, "gap_is_direct": true, "least_direct_gap_eV": 0.63, "density_g_per_cm3": 4.11, "volume_Å3_per_atom": 35.25, "magnetic_order": "none", "dimensions_of_bonding": 3, "is_polar": false, "nearest_neighbours_Å": {"Ga–As": 2.56, "Rb–As": 3.34, "Cs–Cs": 3.46}, "neighbours": {"Cs": "2 Cs at 3.46 Å, 4 As at 3.58 Å and 4 Rb at 3.99 Å", "Rb": "5 As at 3.34 to 3.80 Å, 2 Ga at 3.50 Å and 2 Cs at 3.99 Å", "Ga": "4 As at 2.56 Å [GaAs₄ tetrahedron, angles 95 to 121°]", "As": "2 Ga at 2.56 Å (85° apart), 5 Rb at 3.34 to 3.80 Å and 2 Cs at 3.58 Å"}, "shortest_distances_of_other_pairs_Å": {"Ga–Ga": 3.46}, "lowest_mixture_of_other_formulas": [{"formula": "Cs3GaAs2", "space_group": "P2_1/c", "share_of_atoms": 0.333, "formation_energy_eV_per_atom": -0.654, "structure_is_from": "the Materials Project"}, {"formula": "Rb6GaAs3", "space_group": "P2_1/m", "share_of_atoms": 0.318, "formation_energy_eV_per_atom": -0.564, "structure_is_by_analogy": true}, {"formula": "Rb2GaAs2", "space_group": "P2_1/c", "share_of_atoms": 0.238, "formation_energy_eV_per_atom": -0.61, "structure_is_from": "the Materials Project"}, {"formula": "Rb3Ga2As2", "space_group": "Immm", "share_of_atoms": 0.111, "formation_energy_eV_per_atom": -0.521, "structure_is_from": "Alexandria"}], "energy_above_that_mixture_meV_per_atom": 39}, "notes_on_the_results": {"notes": ["With a gap as narrow as this crystal's, r²SCAN+rVV10 can put the wrong valley lowest, as it does in Ge.", "Through its 4 As, Ga shares edges with 2 Ga. That count leaves out Cs and Rb.", "The formation energy is relative to bcc Cs, bcc Rb, α-Ga and grey As.", "No moments survive from a start with parallel spins.", "The band gap is direct, at Γ.", "At its size, the gap in r²SCAN+rVV10 is typically 20 to 40% too narrow, by our tests, and can be under half the real one."], "on_the_method": {"known_error": "On compounds with a large volume per atom in our tests, it missed measured formation enthalpies by 0.06 eV per atom and volumes by 1.7% on average. Its competing phases and elements may have used any of our builds. Put on one zero, their energies agreed within 0.13 meV per atom in nine of ten, but about one magnetic run in fifty ended in another state."}}, "run_times": {"relaxation_and_ground_state": ["The learned potential PET-MAD, first guess at the structure, which DFT may not use (12 atoms): 8 s on 4 vCPUs (AMD EPYC).", "r²SCAN+rVV10 single point (12 atoms, 24 k-points, spin-polarised): 23 s on 4 vCPUs (Intel Xeon).", "r²SCAN+rVV10 relaxation, 2 runs (12 atoms): 8 s (120 k-points, 2 steps) and 13 s (48 k-points, 7 steps) on 16 vCPUs.", "r²SCAN+rVV10 single point with band energies, 2 runs (12 atoms, 72 k-points): 6 s (bands at 16 k-points) and 13 s (bands at 54 k-points) on 16 vCPUs (Intel Xeon).", "r²SCAN+rVV10 single point with band energies (12 atoms, 72 k-points, bands at 7 k-points): 15 s on 4 vCPUs (Intel Xeon).", "Together these used 14 vCPU-minutes."]}}